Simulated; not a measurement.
{"formula": "NaLi5At6", "space_group": "C2/m", "property": "electric field gradients and quadrupole couplings", "method": {"name": "r²SCAN+rVV10", "program": "dft", "known_error": "In our tests on 74 crystals, 83 quadrupole couplings of various elements lay typically 10% from the measured ones, and within 25% four times in five, though small ones can be far off."}, "notes": ["The gradients are for atoms at rest. Vzz is the tensor's principal value of largest size. A coupling is the size of eQVzz/h, for the isotope's tabulated quadrupole moment Q (Stone, IAEA, INDC(NDS)-0833, 2021). A site's number counts its element's sites in the structure's order.", "Spin–orbit coupling is left out, which can move the gradients at and beside At. In our tests it moved some heavy elements' by next to nothing, and Bi's in Bi₂Se₃ by over half.", "We haven't compared a gradient at At1 and At2 with measurement, so the known error doesn't cover it.", "The remaining notes are on the crystal's structure and ground state.", "Nearly all the compounds of At from which the hull is built are copies of like elements' compounds, so a missing competing phase is likelier than usual.", "Spin–orbit coupling, left out unless a result names it, is strong in At. In our r²SCAN tests it raised four astatides' formation energies by 0.2 eV per At atom, lowered KAtF₄'s by as much, and narrowed the astatides' gaps by up to 0.9 eV.", "The gap in r²SCAN+rVV10 is typically 20 to 30% too narrow, by our tests.", "With spin–orbit coupling a gap in r²SCAN+rVV10 is usually too narrow, so it needn't be nearer the real one than the gap without."], "caution": "Some of these results are doubtful; see the notes after them.", "values": {"sites": {"Na": {"Vzz_1e21_V_per_m2": 0.054, "asymmetry": 0.4, "Vzz_axis": "towards a neighbouring At", "isotope": "23Na", "quadrupole_coupling_size_MHz": 0.135, "highest_NQR_line_MHz": 0.07}, "Li1": {"Vzz_1e21_V_per_m2": -0.026, "asymmetry": 0.29, "isotope": "7Li", "quadrupole_coupling_size_MHz": 0.025, "highest_NQR_line_MHz": 0.013}, "Li2": {"Vzz_1e21_V_per_m2": -0.006, "asymmetry": 0.59, "isotope": "7Li", "quadrupole_coupling_size_MHz": 0.0059, "highest_NQR_line_MHz": 0.0031}, "Li3": {"Vzz_1e21_V_per_m2": 0.014, "asymmetry": 0.09, "isotope": "7Li", "quadrupole_coupling_size_MHz": 0.014, "highest_NQR_line_MHz": 0.007}, "At1": {"Vzz_1e21_V_per_m2": -3.64, "asymmetry": 0.94}, "At2": {"Vzz_1e21_V_per_m2": -3.81, "asymmetry": 0.33}}}, "structure": {"cell": {"a": 7.646, "b": 13.25, "c": 7.637, "beta": 109.47}, "sites": [["Na", "2a", 0, 0, 0], ["Li", "2d", 0, 0.5, 0.5], ["Li", "4g", 0, 0.3319, 0], ["Li", "4h", 0, 0.1651, 0.5], ["At", "4i", 0.2573, 0, 0.7416], ["At", "8j", 0.2427, 0.3282, 0.746]], "relaxed_in": "r²SCAN+rVV10", "starting_structure": "a guess, made by putting other elements into another crystal's structure, with its cell estimated from like compounds, by learned potentials and a fit to DFT's volumes"}, "ground_state": {"method": "r²SCAN+rVV10", "program": "dft", "energy_above_hull_meV_per_atom": 5, "magnetic_order": "none"}, "notes_on_the_results": {"notes": ["Where the asymmetry is near 1, Vzz's sign and axis say little."]}, "run_times": {"this_property": ["r²SCAN+rVV10 single point with electric field gradients (12 atoms, 5×5×5 k-mesh): 22 s on 16 vCPUs (Intel Xeon)."]}}